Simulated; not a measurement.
{"formula": "Ca2SnS4", "space_group": "Pnma", "property": "effective masses", "method": {"name": "r²SCAN+rVV10 without spin–orbit coupling or phonons, as the bare bands' conductivity masses, averaged over each edge's carriers at 300 K", "program": "The DFT code and BoltzTraP2 26.3.1", "known_error": "In our tests against HSE06 with spin–orbit coupling, r²SCAN's mean masses were 8% off for the electrons of 12 semiconductors and 13% off for the holes of nine, which were mostly too light."}, "notes": ["A carrier's mass is the harmonic mean over directions.", "The distance to the next band is the least at one k-point, among the states within 0.1 eV of the edge.", "Spin–orbit coupling on its heavy atoms can change the masses markedly.", "Coordinates of k are in the reciprocal axes of the conventional cell.", "The remaining notes are on the crystal's structure and ground state.", "The gap in r²SCAN+rVV10 is typically 20 to 30% too narrow, by our tests."], "caution": "Some of these results are doubtful; see the notes after them.", "values": {"electron_mass_mₑ": 1.1, "electron_masses_by_direction_mₑ": {"along b": 0.67, "along c": 0.88, "along a": 6.2}, "electron_density_of_states_mass_mₑ": 2.5, "effective_density_of_conduction_states_at_300_K_per_cm3": 9.8e+19, "conduction_bottom_at": "Γ", "distance_to_the_next_conduction_band_eV": 0.0, "hole_mass_mₑ": 1.3, "hole_masses_by_direction_mₑ": {"along a": 1.0, "along b": 1.2, "along c": 2.4}, "hole_density_of_states_mass_mₑ": 1.6, "effective_density_of_valence_states_at_300_K_per_cm3": 5.2e+19, "valence_top_at": "Γ", "distance_to_the_next_valence_band_eV": 0.0}, "structure": {"cell": {"a": 13.862, "b": 8.155, "c": 6.542}, "sites": [["Ca", "4a", 0, 0, 0], ["Ca", "4c", 0.2284, 0.25, 0.4908], ["Sn", "4c", 0.4071, 0.25, 0.915], ["S", "4c", 0.0653, 0.25, 0.7393], ["S", "4c", 0.407, 0.25, 0.2766], ["S", "8d", 0.1695, 0.5212, 0.2485]], "relaxed_in": "r²SCAN+rVV10", "starting_structure": "a calculated one from the Materials Project"}, "ground_state": {"method": "r²SCAN+rVV10", "program": "dft", "energy_above_hull_meV_per_atom": 22, "magnetic_order": "none"}, "notes_on_the_results": {"notes": ["With spin–orbit coupling the conduction bottom is at a point near k = (0, 0, 0.46), so the electrons' masses may differ from these."]}, "run_times": {"this_property": ["r²SCAN+rVV10 single point with band energies, 6 runs (28 atoms, 18 k-points): from 18 s (bands at 24 k-points) to 49 s (bands at 320 k-points) on 16 vCPUs (AMD EPYC), summing to 3.5 min.", "BoltzTraP2, band interpolation and Boltzmann transport (28 atoms, 11 bands, 449 irreducible k-points): 17 s on 4 vCPUs (AMD EPYC).", "Together these used 57 vCPU-minutes."]}}